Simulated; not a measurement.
{"film": "amorphous In–Ga–Zn oxide (In:Ga:Zn = 2:1:3)", "defect": "one added H", "method": "Plane-wave PAW DFT in VASP 6.6.1, with the potentials In_d, Ga_d_GW, Zn, O and H, at 450 eV, in a periodic amorphous cell of about 72 metal atoms, made self-consistent at the one k-point (¼, ¼, ¼). Each run begins with a rough one in PBEsol, which in a charged cell gives a BRMIX warning, as it starts from neutral atoms. Every run is a single point at a structure that r²SCAN relaxed in our DFT code, in a cell that a learned potential had quenched. A defect's structure is a minimum from a search about one site. It needn't be the lowest there, nor its charge the stable one. The cell has one defect for about 100 O, and a uniform background cancels any charge. Its O are matched to the perfect film's by the least movement, which also names any vacant site, and a distance from the defect is from the nearest of that site and its H. r²SCAN and LAK are meta-GGAs, and HSE06 is a screened hybrid. A quadrupole coupling, as NMR sees it, is C_Q = eQV_zz/h, where V_zz is the largest principal value in size of the electric field gradient at the nucleus, with the atoms at rest and no spin. η is that tensor's asymmetry, from 0 to 1, and near 1 the sign of C_Q means little. Q is 2.85783 for ²H, −25.58 for ¹⁷O, 772 for ¹¹⁵In, 107 for ⁷¹Ga and 122 for ⁶⁷Zn, in mb (Pyykkö, Mol. Phys. 116, 1328, 2018), the last good to 8%. The cores are frozen, so their polarisation is left out. The atoms described are any H, any hydroxyl's O, the nearest metal to any H on metal and, where electrons are trapped, the nearby metal or pair of metals whose spheres gain most s electrons in r²SCAN. Beside an H, those must also match the metals that hold the electrons in our DFT code. If that leaves no O or no metal, the most changed one is added, which is that within 4 Å whose 1s level the defect moves most, up or down. In, Ga and Zn count as bonded to O within 2.65, 2.35 and 2.5 Å, and to H within 2.45, 2.2 and 2.25, and H to O within 1.3.", "film's_making": "The film is modelled by 7 cubic, periodic and stoichiometric cells of 162 atoms, with no surface and no hydrogen of their own. A learned potential cooled each from a melt, at 10 K/ps from 1,900 to 700 K, at no pressure. 3 more of this film's cells were dropped for beginning to crystallise. r²SCAN relaxed the cells to zero pressure, though a cube keeps a shear stress of about 1 GPa, and aged them: it put a vacancy (neutral, and +2) or a proton at each O, or a hydride beside each metal atom, relaxed, undid that and relaxed again, and kept any form that was over 0.04 eV lower with no O–O or metal–metal bond. A wider search can still find lower ones. A sputtered or ALD film isn't made so, and its structure may differ.", "known_errors": "Against PySCF's r²SCAN with all electrons in 11 small molecules, the gradients at In, Ga and Zn were on average 10 to 12% too small with the usual potentials, and 2 to 4% with semicore ones, which free the next s and p shells. With either they were about 4% too small at O, and 3% too large at H. In four cells of amorphous InGaZnO₄, semicore potentials raised In's by 10%, Ga's by 9% and Zn's by 4%. No value here is corrected for that. In five defects' cells with the usual potentials, a cutoff of 600 eV or four k-points moved an element's in r²SCAN by under 1% on average. No larger cell was tried, and no second code has repeated a film.", "lab_check": "Against seven measured couplings of Zn, Ga and O in crystalline oxides and hydroxides, r²SCAN's median miss was 20%, which misses our bar of 15%, LAK's 20% and HSE06's 18%. r²SCAN's were 20 to 26% too small at three Ga, 43% at the one Zn, and up to 17% too large at three O. With semicore potentials, which we tried afterwards, its median miss was 18%. We found none at In or H, or in a film.", "series": "Quadrupole couplings: added H atoms in amorphous In–Ga–Zn oxide (In:Ga:Zn = 2:1:3)", "cell": {"name": "cell 3, site 135", "atoms_with_no_defect": "In24 Ga12 Zn36 O90", "side_Å": 12.69, "film's_density_g/cm³": 6.06}, "charge": "−1", "hydrogen_is": "a hydroxyl", "atoms_within_4_Å_of_the_defect_or_described_below,_by_their_numbers_in_this_cell,_xyz_in_Å": "H 162: 0.00 0.00 0.00; O 156: 0.45 -0.53 0.74; O 77: -0.67 0.88 -1.18; Zn 54: -0.34 -2.18 -0.17; In 6: 1.01 2.03 -0.67; In 14: -0.43 0.56 2.53; O 135: 0.58 2.20 1.49; Zn 71: 2.53 -0.47 0.94; O 120: 0.88 -1.70 -2.01; Zn 56: -2.35 1.46 -0.34; O 153: -1.94 -1.72 -1.10; O 83: -2.23 1.26 1.59; In 21: -1.06 -0.67 -2.77; O 102: 2.83 0.96 -0.65; Zn 39: 2.55 -0.65 -1.94; O 73: -0.76 -2.95 1.73; Zn 52: -3.53 -1.18 -0.32; Zn 69: 0.72 -2.33 2.91; O 144: 2.41 -2.34 1.91; O 140: 0.83 -0.55 3.75; O 87: -0.17 3.84 -0.60; O 133: 3.50 -1.66 -0.52; O 88: 3.14 0.77 2.33; O 74: 0.58 -3.93 -0.41; Zn 68: 0.89 -0.03 -4.62", "about_this_form": ["In r²SCAN this form's highest filled level lies over the conduction edge or within 0.3 eV of it, so in a larger cell the band may take its electrons.", "Its H is bonded as at charge +1, and metals nearby trap the two further electrons. Except in Ga-rich films with no In, such forms nearly always lie over their site's form at +1 in HSE06, even with the Fermi level at the conduction edge."], "nuclei": [{"nucleus": "²H of atom 162", "is": "a hydroxyl's H", "neighbours_(and_how_many_O_each_metal_has)": "nearest O at 1.014 and 1.61 Å; its O has Zn at 2.05 Å (5 O), Zn at 2.09 Å (5 O), In at 2.27 Å (6 O)", "C_Q_MHz": {"r²SCAN": 0.159, "LAK": 0.154, "HSE06": 0.158}, "η": {"r²SCAN": 0.09, "LAK": 0.09, "HSE06": 0.09}}, {"nucleus": "¹⁷O of atom 156", "is": "a hydroxyl's O", "neighbours_(and_how_many_O_each_metal_has)": "Zn at 2.05 Å (5 O), Zn at 2.09 Å (5 O), In at 2.27 Å (6 O); H at 1.014 Å", "from_the_defect_Å": 1.01, "in_the_perfect_film": "Zn at 1.92 Å (4 O), Zn at 2.00 Å (5 O), In at 2.25 Å (6 O), In at 2.28 Å (6 O)", "moved_from_there_Å": 0.25, "in_the_perfect_film_in_r²SCAN": {"C_Q_MHz": 1.69, "η": 0.63}, "C_Q_MHz": {"r²SCAN": -3.92, "LAK": -4.24, "HSE06": -3.89}, "η": {"r²SCAN": 0.24, "LAK": 0.21, "HSE06": 0.27}}, {"nucleus": "¹¹⁵In of atom 21", "is": "a metal with a share of the trapped electrons", "neighbours": "O at 2.16, 2.26, 2.33, 2.40 and 2.42 Å; nearest metal Zn at 2.77 Å", "from_the_defect_Å": 3.04, "in_the_perfect_film": "O at 2.09, 2.12, 2.12, 2.16 and 2.22 Å; nearest metal Zn at 3.14 Å", "moved_from_there_Å": 0.45, "s_electrons_gained_in_r²SCAN": 0.11, "in_the_perfect_film_in_r²SCAN": {"C_Q_MHz": 69, "η": 0.24}, "C_Q_MHz": {"r²SCAN": -260, "LAK": -273, "HSE06": -289}, "η": {"r²SCAN": 0.32, "LAK": 0.3, "HSE06": 0.31}}, {"nucleus": "⁶⁷Zn of atom 68", "is": "a metal with a share of the trapped electrons", "neighbours": "O at 2.01, 2.05 and 2.17 Å; nearest metal In at 2.77 Å", "from_the_defect_Å": 4.71, "in_the_perfect_film": "O at 1.94, 1.95, 2.01 and 2.14 Å; nearest metal Zn at 2.74 Å", "moved_from_there_Å": 0.3, "s_electrons_gained_in_r²SCAN": 0.07, "in_the_perfect_film_in_r²SCAN": {"C_Q_MHz": -20.9, "η": 0.85}, "C_Q_MHz": {"r²SCAN": 11.9, "LAK": 12.7, "HSE06": 12.9}, "η": {"r²SCAN": 0.66, "LAK": 0.78, "HSE06": 0.81}}], "other_atoms_within_4_Å": {"columns": "the atom (and its neighbours), its distance from the defect in Å, C_Q in MHz in the perfect film in r²SCAN, the same here in r²SCAN, LAK and HSE06, and η here in r²SCAN", "rows": ["O 77 (In2Zn) 1.62 4.93 3.76 3.47 3.95 0.78", "Zn 54 (5 O, was 4 O) 2.22 22.5 -15.9 -16.1 -16.5 0.66", "In 6 (5 O, was 6 O) 2.36 -141 -133 -133 -139 0.75", "In 14 (6 O) 2.63 -199 -214 -214 -228 0.53", "O 135 (In4) 2.72 0.94 -1.12 -1.05 -1.16 0.60", "Zn 71 (5 O) 2.74 10.0 12.6 13.0 12.7 0.70", "O 120 (In2Zn2, was In2Zn) 2.78 4.80 2.97 2.92 3.38 0.39", "Zn 56 (4 O) 2.78 21.0 26.6 27.1 26.9 0.14", "O 153 (InZn2) 2.81 3.76 4.03 3.76 4.19 0.59", "O 83 (InZn3) 3.02 -1.83 1.56 1.49 1.63 0.73", "O 102 (InZn3) 3.06 -3.52 -3.35 -3.25 -3.44 0.30", "Zn 39 (4 O, was 3 O) 3.27 46.0 29.9 30.6 30.4 0.42", "O 73 (GaZn3) 3.50 -1.70 2.15 2.07 2.18 0.76", "Zn 52 (4 O) 3.73 25.1 -24.7 -25.1 -26.1 0.88", "Zn 69 (4 O) 3.80 22.0 22.6 23.2 23.0 0.27", "O 144 (InZn3) 3.87 -1.65 1.67 1.55 1.75 0.94", "O 140 (In2Zn) 3.88 4.32 4.60 4.31 4.83 0.54", "O 87 (In3Zn) 3.89 1.54 2.34 2.27 2.38 0.24", "O 133 (In2Zn2) 3.91 3.25 2.68 2.49 2.84 0.19", "O 88 (In2GaZn) 3.98 2.84 3.30 3.16 3.41 0.33", "O 74 (In2GaZn) 3.99 2.95 2.47 2.35 2.63 0.68"]}, "run_times": ["r²SCAN ground state, with core levels and field gradients, in VASP, 2 runs (162 to 163 atoms): 604 to 637 s each on 16 vCPUs (AMD EPYC, Intel Xeon).", "LAK ground state, with core levels and field gradients, in VASP (163 atoms): 855 s on 16 vCPUs (Intel Xeon).", "HSE06 ground state, with core levels and field gradients, in VASP (163 atoms): 2,682 s on 16 vCPUs (Intel Xeon)."]}